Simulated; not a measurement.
{"formula": "YTaAl", "space_group": "P4/nmm", "property": "electric field gradients and quadrupole couplings", "method": {"name": "r²SCAN", "program": "dft", "known_error": "In our tests on 74 crystals, 83 quadrupole couplings of various elements lay typically 10% from the measured ones, and within 25% four times in five, though small ones can be far off."}, "notes": ["The gradients are for atoms at rest. Vzz is the tensor's principal value of largest size. A coupling is the size of eQVzz/h, for the isotope's tabulated quadrupole moment Q (Stone, IAEA, INDC(NDS)-0833, 2021).", "Spin–orbit coupling is left out, which can move the gradients at and beside Ta. In our tests it moved some heavy elements' by next to nothing, and Bi's in Bi₂Se₃ by over half."], "caution": "Some of these results are doubtful; see the notes after them.", "structure": {"origin_choice": 2, "cell": {"a": 4.094, "c": 8.1}, "sites": [["Y", "2c", 0.25, 0.25, 0.3392], ["Ta", "2a", 0.75, 0.25, 0], ["Al", "2c", 0.25, 0.25, 0.7617]], "relaxed_in": "r²SCAN", "starting_structure": "a calculated one from the Alexandria database"}, "values": {"sites": {"Y": {"Vzz_1e21_V_per_m2": -4.65, "asymmetry": 0.0}, "Ta": {"Vzz_1e21_V_per_m2": -3.7, "asymmetry": 0.0, "isotope": "181Ta", "quadrupole_coupling_size_MHz": 283, "highest_NQR_line_MHz": 60.7}, "Al": {"Vzz_1e21_V_per_m2": -0.79, "asymmetry": 0.0, "Vzz_axis": "along c", "isotope": "27Al", "quadrupole_coupling_size_MHz": 2.82, "highest_NQR_line_MHz": 0.845}}}, "ground_state": {"method": "r²SCAN", "program": "dft", "energy_above_hull_meV_per_atom": 88, "magnetic_order": "none"}, "notes_on_the_results": {"notes": ["By Löwdin's projections, Al's p orbital along the axis of Vzz holds 1.00 electrons, and the two across it 0.84 each on average. These counts move charge from anions to cations, so they compare only between sites with like neighbours, and to about 0.03 electron. In our tests an imbalance of under 0.2 electron followed the gradient poorly.", "At Y and Ta, a coarser mesh of k-points may change the gradient by up to a quarter, or by 0.04 × 10²¹ V/m² where it is small."]}, "run_times": {"this_property": ["r²SCAN single point with electric field gradients (6 atoms, 2,744 k-points): 7 s on 16 vCPUs (AMD EPYC).", "r²SCAN single point with electric field gradients (6 atoms, 1,352 k-points): 11 s on 4 vCPUs (AMD EPYC).", "r²SCAN single point (6 atoms, 648 k-points): 10 s on 4 vCPUs (AMD EPYC).", "Together these used 3.3 vCPU-minutes."]}}